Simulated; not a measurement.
{"reaction": "[Cu(C₂H₆O₇P₂)(H₂O)₃] + e⁻ ⇌ [Cu(C₂H₆O₇P₂)(H₂O)₂]⁻ + H₂O", "what": "Reduction of Cu(II) with 1 × 1-hydroxyethane-1,1-diphosphonate, at a net charge of 0, to Cu(I), with no proton", "ligand": {"name": "1-hydroxyethane-1,1-diphosphonate", "as_a_neutral_molecule": "C₂H₈O₇P₂", "SMILES_without_its_movable_protons,_and_with_its_donors_numbered": "[O-:1]P([O-:2])(=[O:3])C(C)([O-:7])P([O-:4])([O-:5])=[O:6]"}, "about": "An equilibrium in water at 25 °C and infinite dilution, of the sort that decides what wet etches, cleans and polishes dissolve and keep in solution. A complex here has one central atom, and is given in its lowest form found, with whatever number of bound waters that has. Ions and ligands are crossed to fill series, so many of these species would really precipitate, polymerise or react further, or form too slowly to be seen, and none of that is considered.", "series": ["Reduction of M(II) with 1 × 1-hydroxyethane-1,1-diphosphonate, at a net charge of 0, to M(I), with no proton", "Reduction of Cu(II) with 1 × L, at a net charge of 0, to Cu(I), with no proton", "Reduction of Cu(II) with n × 1-hydroxyethane-1,1-diphosphonate, at a net charge of +2 − 2n, to Cu(I), with no proton", "Reduction of Cu(II) with 1 × 1-hydroxyethane-1,1-diphosphonate, at a net charge of q, to Cu(I), with no proton"], "method": {"solvent": "There are two models of the water, both inside a continuum. The fuller one gives each solute 12 explicit outer waters, beyond any that are bound to its centre. The other has no outer waters. The continuum has no hydrogen bonds, and hydrates small or highly charged ions too weakly, so without outer waters a reaction that neutralises charge is often too favourable by many powers of ten.", "structures": "The learned potential OrbMol-v2, with a cheap continuum and corrections from DFT, searched the number of bound waters, the donors, the protons' places, the shape and the conformation. The lowest forms were then relaxed in B3LYP-D4 by PySCF, in C-PCM water with SMD's radii, with def2-SVP on H to F, def2-TZVP on heavier atoms (less the main groups' f functions), and diffuse functions on N, chalcogens and halogens. They were ranked by their free energy in ωB97M-V, the main method, less 8 kJ/mol for each bound water, which is our estimate of its gain from outer waters. The lowest was given outer waters, as were any close second and any likely form with one or two more bound waters, which may last only among outer ones. The lowest of those was then taken, by that method and the potential's vibrations, or by DFT's own where those were in doubt. It's used in every method. The model with no outer waters uses the form from which that cluster was begun, which needn't be its own lowest. Except under its clusters, a species is described below as it is with no outer waters.", "outer_waters": "The learned potential searched about 250 arrangements of the outer waters on that form, and B3LYP-D4 relaxed the whole of the likeliest cluster in which the solute keeps its protons and ligands. Its vibrations are from one-sided differences of DFT's forces, less the potential's estimate of their anharmonic error. A solute X has the chemical potential of X(H₂O)₁₂, less that of (H₂O)₁₂ at a twelfth of the liquid's concentration. One minimum so stands for the liquid's many arrangements. Bound waters may come off as it relaxes, which leaves more than 12 outer ones, and those further ones are subtracted at water's own chemical potential. The solute's conformation isn't searched again among the waters, so it may keep an inner hydrogen bond that they would really open. A free ligand, or an ion with only water's ligands, usually has the mean of two or three independent searches. Any CCSD(T) value with outer waters is ωB97M-V's, plus what CCSD(T) changes in the reaction without them, in which each proton is for this counted as H₃O⁺ less H₂O. There is none if a species has another form among the waters.", "free_energies": "All methods share the terms for nuclear motion: a rigid rotor with B3LYP-D4's unscaled harmonic vibrations, from differences of its forces, with Grimme's free-rotor entropy for modes under about 100 cm⁻¹. Small imaginary wavenumbers, which waters' nearly free turns often give, count as real. The terms include the spin's multiplicity and the symmetry number, which for a complex and its clusters is that of its donors on the nearest ideal polyhedron, halved if it's chiral and its ligand isn't. A linear complex has the whole molecule's, if that is larger. Other forms, conformers and orbital degeneracy aren't counted. Solutes are at 1 mol/L, and water is the pure liquid.", "energies": "Final energies are single points by PySCF, in the def2-TZVPD basis with density fitting, in SMD's continuum of water at 25 °C, with SMD18's radii for Br and I and at least 2 Å for each metal. Elements past Kr have def2's scalar-relativistic core potentials, and there is no other relativity, no spin–orbit coupling and no counterpoise correction. The second continuum is C-PCM, with 1.2 times the van der Waals radii (1.32 Å for H, and at least 2.4 Å for metals) and no surface tensions. The values in a vacuum are on the same structures. There most ions with two or more negative charges don't bind their last electrons, which only the basis holds in. Open shells are unrestricted. Several fillings of the centre's open shell were tried where its levels lie close.", "water": "With outer waters, a water molecule's chemical potential is the step from (H₂O)₁₂ to (H₂O)₁₃, by the means of about 16 searches of each. Without them, it's that of one molecule in the continuum, at 55.34 mol/L.", "protons": "With outer waters, the proton's chemical potential is calculated, as the step from (H₂O)₁₂ to H⁺(H₂O)₁₂. Without them it isn't calculated: its hydration free energy is −1112.5 kJ/mol, which Tissandier and colleagues derived from measurements (as given by Kelly, Cramer and Truhlar, J. Phys. Chem. B 111, 408).", "electrons": "The electron is at the standard hydrogen electrode, with H₂ gas at 1 bar calculated in the same method.", "properties": "Charges, spins and Wiberg's bond orders are of ωB97M-V's orbitals in SMD, in intrinsic atomic orbitals that are built on the free atoms' Hartree–Fock orbitals. The frontier levels are that calculation's too, where the lowest empty one is often a diffuse state, and the dipole is about the centre of mass.", "tests": "Of 464 species that were searched again with twice the starts, 13 came out over 14 kJ/mol lower with outer waters, which is 2.5 powers of ten in a constant, and 13 as much higher. The largest fall was 25 kJ/mol. Of 925 searches of outer waters on ions that had several, 1 ended over 25 kJ/mol above their middle one, or the lower of two. Such a stray is left out, but wouldn't be noticed in a complex with a ligand, which nearly always has only one. In 189 reactions with no outer waters, ωB97M-V/def2-QZVPPD was 2.9 kJ/mol from the main method on average (4.2% of their free energies' mean size). In 189 reactions with no outer waters, ωB97M-V by Psi4 was 0.9 kJ/mol from the main method on average (1.3% of their free energies' mean size).", "runs": "The runs below include those on rival forms, whose warnings needn't apply to the forms that are used."}, "results": [{"model": "with 12 outer waters", "equation": "[Cu(C₂H₆O₇P₂)(H₂O)₃] + e⁻ ⇌ [Cu(C₂H₆O₇P₂)(H₂O)₂]⁻ + H₂O", "known_error": "Against 76 potentials that were measured, or follow from measured constants, ωB97M-V's values with 12 outer waters were 0.20 V off on average (34% of their mean size), with a mean error of +0.12. The other methods' average misses were: PBE0-D3(BJ) 0.19, r²SCAN-D4 0.31, CCSD(T) 0.08 (on 12). Between like-charged cases that differ only in the ion or the ligand, the 104 changes were off by 35% of their measured mean size, and 96% of the 83 of 0.2 V or more had the right sign. Within one oxidation state, the 46 changes were off by 14% of their measured mean size, and 100% of the 35 of 0.2 V or more had the right sign. The check of ωB97M-V, whose marks were 0.3 V, 50% and 85%, was passed. For the 5 with this case's charges, the mean error was +0.05, with a standard deviation of 0.33. For the 12 with this ion, the mean error was −0.09, with a standard deviation of 0.09. Too few have this ligand to give an error for those.", "scatter": "Independent searches of one solute's outer waters scatter by about 6 kJ/mol, which here is a standard deviation of about 0.08 in the value.", "standard potential against the hydrogen electrode, in V": {"ωB97M-V": 0.14, "PBE0-D3(BJ)": 0.2, "r²SCAN-D4": -0.03}, "agreement": "The 3 methods differ in sign, and span 0.23, or 164% of ωB97M-V's value. They share the structures and the model of the water, whose errors aren't in that spread."}, {"model": "with no outer waters", "equation": "[Cu(C₂H₆O₇P₂)(H₂O)₃] + e⁻ ⇌ [Cu(C₂H₆O₇P₂)(H₂O)]⁻ + 2 H₂O", "known_error": "Against 76 potentials that were measured, or follow from measured constants, ωB97M-V's values with no outer waters were 0.47 V off on average (83% of their mean size), with a mean error of +0.43. The other methods' average misses were: PBE0-D3(BJ) 0.36, r²SCAN-D4 0.27, LC-ωPBE-D3(BJ) 0.44, CCSD(T) 0.29 (on 12). Between like-charged cases that differ only in the ion or the ligand, the 104 changes were off by 29% of their measured mean size, and 99% of the 83 of 0.2 V or more had the right sign. Within one oxidation state, the 46 changes were off by 18% of their measured mean size, and 100% of the 35 of 0.2 V or more had the right sign. The check of ωB97M-V, whose marks were 0.3 V, 50% and 85%, was missed. For the 5 with this case's charges, the mean error was +0.32, with a standard deviation of 0.23. For the 12 with this ion, the mean error was +0.38, with a standard deviation of 0.18. Too few have this ligand to give an error for those.", "standard potential against the hydrogen electrode, in V": {"ωB97M-V": 0.34, "PBE0-D3(BJ)": 0.13, "r²SCAN-D4": -0.06, "LC-ωPBE-D3(BJ)": 0.38}, "agreement": "The 4 methods differ in sign, and span 0.44, or 129% of ωB97M-V's value. They share the structures and the model of the water, whose errors aren't in that spread.", "in_another_continuum": {"ωB97M-V in C-PCM": 0.35}}], "free_energy's_parts_kJ_per_mol, with H₂ as the reductant": {"ωB97M-V energy in a vacuum": 1343.3, "ωB97M-V SMD solvation": -178.4, "the protons' cited hydration": -1112.5, "B3LYP-D4 nuclear motion, with spin and symmetry": -85.2, "total with no outer waters": -32.8, "ωB97M-V change to the model with outer waters": 19.7, "total with 12 outer waters": -13.2}, "species": [{"species": "[Cu(C₂H₆O₇P₂)(H₂O)₃]", "spin": "doublet", "spins_tried": ["doublet"], "ωB97M-V_⟨S²⟩": 0.752, "coordination_number": 5, "shape": "square pyramidal", "opposite_each_other": ["H₂O and phosphoryl O of C₂H₆O₇P₂", "H₂O and phosphoryl O of C₂H₆O₇P₂"], "bonds_to_the_centre": [{"donor": "phosphoryl O of C₂H₆O₇P₂", "B3LYP-D4_lengths_Å": [1.948, 1.963], "ωB97M-V_bond_orders": [0.23, 0.23]}, {"donor": "H₂O", "B3LYP-D4_lengths_Å": [2.021, 2.025, 2.304], "ωB97M-V_bond_orders": [0.17, 0.17, 0.07]}], "ωB97M-V_charges_e": {"Cu": 1.45, "C₂H₆O₇P₂": -1.64, "H₂O, on average": 0.06}, "ωB97M-V_spin_on_the_centre": 0.77, "the_ligands'_movable_protons_are_on": {"phosphoryl O": 2, "alcohol O": 1}, "most_positive_proton": {"on": "O", "ωB97M-V_charge_e": 0.442, "B3LYP-D4_bond_length_Å": 0.972}, "ωB97M-V_levels_eV": {"highest filled": -9.721, "lowest empty": -0.806}, "ωB97M-V_dipole_D": 17.37, "ωB97M-V_SMD_solvation_energy_kJ_per_mol": -230.6, "B3LYP-D4_zero_point_energy_kJ_per_mol": 480.0, "symmetry_number": 1, "searched": {"relaxations by the learned potential": 924, "constitutions ranked by DFT": 96, "forms that DFT began to relax": 16}, "other_forms": [{"form": "[Cu(C₂H₆O₇P₂)(H₂O)₄]", "spin": "doublet", "shape": "octahedral", "donors": {"phosphoryl O of C₂H₆O₇P₂": 2, "H₂O": 4}, "the_ligands'_movable_protons_are_on": {"phosphoryl O": 2, "alcohol O": 1}, "free_energy_above_it_with_no_outer_waters_kJ_per_mol": {"ωB97M-V": 6.0, "PBE0-D3(BJ)": 8.7, "r²SCAN-D4": 5.4, "LC-ωPBE-D3(BJ)": 13.4}}, {"form": "[Cu(C₂H₆O₇P₂)(H₂O)₄]", "spin": "doublet", "shape": "square pyramidal", "donors": {"phosphoryl O of C₂H₆O₇P₂": 1, "H₂O": 4}, "the_ligands'_movable_protons_are_on": {"phosphoryl O": 2, "alcohol O": 1}, "free_energy_above_it_with_no_outer_waters_kJ_per_mol": {"ωB97M-V": 14.7, "PBE0-D3(BJ)": 11.1, "r²SCAN-D4": 8.0, "LC-ωPBE-D3(BJ)": 17.1}}], "B3LYP-D4_harmonic_wavenumbers_cm⁻¹": "42 55 83 89 94 110 120 146 149 159 168 177 183 202 208 214 218 228 238 267 281 300 315 327 336 349 364 379 401 415 435 452 483 487 500 506 536 551 616 632 637 672 773 791 835 866 936 986 1023 1054 1067 1102 1118 1141 1161 1215 1319 1383 1433 1445 1573 1578 1602 3047 3131 3155 3472 3522 3732 3735 3746 3756 3807 3807 3811", "B3LYP-D4_atoms_Å": "Cu 0.000 0.000 0.000; O 1.936 0.247 0.207; P 2.627 -0.314 1.445; O 4.167 0.048 1.232; O 2.410 -1.776 1.728; C 2.050 0.642 2.915; C 2.194 2.147 2.704; O 2.842 0.287 4.055; P 0.272 0.198 3.199; O -0.447 0.372 1.859; O -0.332 0.924 4.349; O 0.344 -1.366 3.571; H 3.244 2.400 2.498; H 1.578 2.487 1.862; H 1.875 2.679 3.612; O 0.301 0.121 -1.999; O 0.177 -2.295 0.113; O -1.982 0.070 -0.388; H 4.773 -0.356 1.878; H 2.745 -0.658 4.255; H 0.949 -1.853 2.964; H -0.259 -0.464 -2.537; H 1.218 -0.106 -2.228; H -0.541 -2.678 0.641; H 0.976 -2.369 0.679; H -2.294 -0.544 -1.075; H -2.502 -0.135 0.409", "its_clusters_with_outer_waters": [{"hydrogen_bonds_given_to_the_outer_waters": 7, "hydrogen_bonds_taken_from_them": 8, "ωB97M-V_charge_on_them_e": 0.12, "B3LYP-D4_bonds_to_the_centre_Å": {"phosphoryl O of C₂H₆O₇P₂": [1.958, 1.992], "H₂O": [1.99, 2.004, 2.347]}, "ωB97M-V_chemical_potential_less_that_with_no_outer_waters_kJ_per_mol": -46.3}], "the_first_cluster's_B3LYP-D4_atoms_Å": "Cu 0.000 0.000 0.000; O 1.944 -0.017 0.434; P 2.470 -0.742 1.670; O 4.031 -0.638 1.624; O 1.987 -2.177 1.808; C 1.882 0.188 3.165; C 2.254 1.667 3.065; O 2.463 -0.326 4.366; P 0.045 0.006 3.223; O -0.495 0.383 1.855; O -0.592 0.740 4.363; O -0.163 -1.569 3.500; H 3.343 1.774 2.958; H 1.767 2.141 2.204; H 1.938 2.187 3.981; O 0.473 -0.084 -1.932; O -0.352 -2.314 0.177; O -1.879 0.456 -0.526; H 4.561 -1.193 2.321; H 2.441 -1.309 4.410; H 0.457 -2.107 2.954; H -0.312 -0.366 -2.461; H 1.196 -0.757 -2.113; H -1.107 -2.458 0.793; H 0.446 -2.542 0.692; H -2.140 -0.029 -1.343; H -2.554 0.236 0.186; O 5.092 0.242 5.033; H 5.192 0.139 5.991; H 4.126 0.149 4.862; O 2.826 -3.642 -0.428; H 2.554 -3.202 0.408; H 2.191 -4.365 -0.546; O -3.154 1.518 3.547; H -3.762 1.351 4.283; H -2.265 1.274 3.892; O 2.489 -1.735 -2.422; H 3.157 -1.048 -2.205; H 2.593 -2.421 -1.720; O -2.384 -2.525 2.039; H -2.803 -3.361 2.294; H -1.776 -2.292 2.769; O -3.643 -0.142 1.362; H -3.307 -1.020 1.649; H -3.491 0.448 2.139; O 3.834 0.544 -1.523; H 3.194 0.448 -0.782; H 4.705 0.474 -1.106; O -1.013 -3.432 -2.219; H -1.646 -4.147 -2.053; H -0.726 -3.125 -1.323; O 5.328 -1.941 3.394; H 5.419 -1.216 4.060; H 4.628 -2.519 3.770; O 2.924 -3.097 4.219; H 2.547 -3.866 4.673; H 2.529 -3.078 3.319; O -1.816 -0.664 6.407; H -1.366 -0.185 5.673; H -1.830 -1.588 6.115; O -1.925 -0.973 -2.865; H -1.723 -1.937 -2.741; H -2.335 -0.877 -3.737"}, {"species": "[Cu(C₂H₆O₇P₂)(H₂O)]⁻", "spin": "singlet", "coordination_number": 3, "shape": "distorted T-shaped", "opposite_each_other": ["H₂O and phosphoryl O of C₂H₆O₇P₂"], "bonds_to_the_centre": [{"donor": "phosphoryl O of C₂H₆O₇P₂", "B3LYP-D4_lengths_Å": [1.923, 2.261], "ωB97M-V_bond_orders": [0.21, 0.07]}, {"donor": "H₂O", "B3LYP-D4_lengths_Å": [1.979], "ωB97M-V_bond_orders": [0.17]}], "ωB97M-V_charges_e": {"Cu": 0.73, "C₂H₆O₇P₂": -1.82, "H₂O": 0.09}, "the_ligands'_movable_protons_are_on": {"phosphoryl O": 2, "alcohol O": 1}, "most_positive_proton": {"on": "O", "ωB97M-V_charge_e": 0.44, "B3LYP-D4_bond_length_Å": 0.971}, "ωB97M-V_levels_eV": {"highest filled": -8.433, "lowest empty": 0.593}, "ωB97M-V_dipole_D": 15.31, "ωB97M-V_SMD_solvation_energy_kJ_per_mol": -347.4, "B3LYP-D4_zero_point_energy_kJ_per_mol": 345.3, "symmetry_number": 1, "searched": {"relaxations by the learned potential": 924, "constitutions ranked by DFT": 80, "forms that DFT began to relax": 18}, "other_forms": [{"form": "[Cu(C₂H₆O₇P₂)(H₂O)₂]⁻", "spin": "singlet", "shape": "tetrahedral", "donors": {"phosphoryl O of C₂H₆O₇P₂": 2, "H₂O": 2}, "the_ligands'_movable_protons_are_on": {"phosphoryl O": 2, "alcohol O": 1}, "free_energy_above_it_with_no_outer_waters_kJ_per_mol": {"ωB97M-V": 5.8, "PBE0-D3(BJ)": 6.6, "r²SCAN-D4": 3.8, "LC-ωPBE-D3(BJ)": 9.4}}, {"form": "[Cu(C₂H₆O₇P₂)(H₂O)₂]⁻", "spin": "singlet", "shape": "T-shaped", "donors": {"phosphoryl O of C₂H₆O₇P₂": 1, "H₂O": 2}, "the_ligands'_movable_protons_are_on": {"phosphoryl O": 2, "alcohol O": 1}, "free_energy_above_it_with_no_outer_waters_kJ_per_mol": {"ωB97M-V": 13.6, "PBE0-D3(BJ)": 11.3, "r²SCAN-D4": 9.9, "LC-ωPBE-D3(BJ)": 15.8}}], "B3LYP-D4_harmonic_wavenumbers_cm⁻¹": "37 57 71 95 103 114 122 157 170 204 212 235 249 265 276 289 302 319 346 379 405 418 424 435 446 501 528 540 609 625 703 786 827 836 928 980 1029 1046 1070 1111 1138 1151 1176 1242 1322 1384 1434 1444 1588 3047 3133 3147 3215 3745 3750 3756 3820", "B3LYP-D4_atoms_Å": "Cu 0.000 0.000 0.000; O -0.900 -1.945 0.719; P 0.116 -3.061 0.716; O 1.336 -2.938 1.588; O -0.604 -4.442 1.141; C 0.683 -3.287 -1.039; C 1.273 -4.677 -1.269; O -0.433 -3.141 -1.930; P 1.945 -1.979 -1.452; O 1.269 -0.617 -1.306; O 2.586 -2.221 -2.779; O 3.056 -2.158 -0.304; H 1.617 -4.772 -2.309; H 2.127 -4.858 -0.602; H 0.510 -5.445 -1.078; O -1.064 1.205 1.154; H -1.242 2.095 0.809; H -1.931 0.844 1.404; H -0.937 -2.349 -1.681; H 2.618 -2.378 0.566; H -1.503 -4.545 0.786", "its_clusters_with_outer_waters": [{"its_form_in_this_cluster": {"form": "[Cu(C₂H₆O₇P₂)(H₂O)₂]⁻", "spin": "singlet", "shape": "seesaw", "donors": {"phosphoryl O of C₂H₆O₇P₂": 2, "H₂O": 2}, "the_ligands'_movable_protons_are_on": {"phosphoryl O": 2, "alcohol O": 1}}, "hydrogen_bonds_given_to_the_outer_waters": 4, "hydrogen_bonds_taken_from_them": 8, "ωB97M-V_charge_on_them_e": -0.17, "B3LYP-D4_bonds_to_the_centre_Å": {"phosphoryl O of C₂H₆O₇P₂": [1.976, 2.371], "H₂O": [1.985, 2.44]}, "ωB97M-V_chemical_potential_less_that_with_no_outer_waters_kJ_per_mol": -51.8}], "the_first_cluster's_B3LYP-D4_atoms_Å": "Cu 0.000 0.000 0.000; O -0.760 -1.766 -0.458; P 0.156 -2.928 -0.825; O 1.307 -3.166 0.133; O -0.691 -4.250 -0.936; C 0.893 -2.601 -2.498; C 1.437 -3.899 -3.099; O -0.104 -2.108 -3.395; P 2.259 -1.354 -2.318; O 1.692 -0.117 -1.657; O 2.933 -1.126 -3.650; O 3.316 -2.081 -1.361; H 1.938 -3.688 -4.054; H 2.153 -4.385 -2.424; H 0.606 -4.594 -3.284; O 0.019 1.956 0.339; H 0.757 2.327 -0.208; H -0.821 2.368 -0.002; H -0.327 -1.159 -3.249; H 2.840 -2.515 -0.608; H -1.613 -4.181 -1.392; O 4.694 1.008 -3.894; H 4.062 0.261 -3.795; H 4.241 1.630 -4.482; O 2.409 -5.677 0.378; H 1.713 -6.296 0.115; H 1.994 -4.789 0.284; O 4.653 -2.882 -4.859; H 5.443 -2.350 -5.036; H 4.033 -2.261 -4.409; O -0.367 0.666 -3.375; H 0.315 0.645 -2.670; H 0.162 0.675 -4.208; O -3.322 -1.467 -1.180; H -3.869 -1.388 -0.384; H -2.390 -1.566 -0.852; O -2.294 2.929 -0.627; H -2.595 2.223 -1.260; H -2.985 2.977 0.051; O -2.029 -3.627 -4.604; H -1.617 -4.405 -5.011; H -1.279 -3.107 -4.228; O -2.935 1.011 -2.437; H -3.126 0.150 -1.999; H -2.047 0.890 -2.844; O 1.459 0.393 -5.438; H 1.152 -0.175 -6.160; H 2.005 -0.196 -4.864; O -2.983 -4.078 -2.078; H -2.737 -3.983 -3.032; H -3.275 -3.178 -1.804; O 2.194 2.506 -1.241; H 1.980 2.999 -2.047; H 2.146 1.554 -1.503; O 1.594 -0.867 1.631; H 1.134 -0.952 2.479; H 1.549 -1.763 1.226"}], "run_times": ["a search by a learned potential (OrbMol-v2, with a cheap continuum), with single points by B3LYP-D4 in C-PCM water in PySCF, 2 runs (24 to 33 atoms): 331 to 1,436 s each on 16 vCPUs (AMD EPYC, Intel Xeon).", "relaxation of the likeliest forms by B3LYP-D4 in C-PCM water, in PySCF, 6 runs (24 to 33 atoms): 519 to 1,887 s each on 16 vCPUs (AMD EPYC, Intel Xeon).", "a search by a learned potential (OrbMol-v2, with a cheap continuum), with single points and forces by B3LYP-D4 in C-PCM water in PySCF, 4 runs (27 to 33 atoms): 843 to 1,526 s each on 16 vCPUs (AMD EPYC, Intel Xeon).", "a search by a learned potential (OrbMol-v2, with a cheap continuum), with single points by B3LYP-D4 in C-PCM water in PySCF (3 atoms): 18 s on 8 vCPUs (AMD EPYC).", "relaxation of the likeliest forms by B3LYP-D4 in C-PCM water, in PySCF (3 atoms): 17 s on 4 vCPUs (AMD EPYC).", "vibrations by B3LYP-D4 in C-PCM water, in PySCF, 2 runs (2 to 3 atoms): 5 to 7 s each on 4 vCPUs (AMD EPYC).", "def2-TZVPD single points in PySCF, in four functionals in SMD water, and in ωB97M-V also in C-PCM and a vacuum, 4 runs (2 to 21 atoms): 5 to 1,148 s each on 4 vCPUs (AMD EPYC).", "def2-TZVPD single points in PySCF, in four functionals in SMD water, and in ωB97M-V also in C-PCM and a vacuum, 17 runs (24 to 33 atoms): 573 to 2,887 s each on 8 vCPUs (AMD EPYC, Intel Xeon).", "vibrations by B3LYP-D4 in C-PCM water, in PySCF, 3 runs (27 to 30 atoms): 1,287 to 2,435 s each on 32 vCPUs (AMD EPYC).", "a search of outer waters by a learned potential (OrbMol-v2, with a cheap continuum), 4 runs (57 to 66 atoms): 1,166 to 1,699 s each on 32 vCPUs (AMD EPYC).", "relaxation with outer waters by B3LYP-D4 in C-PCM water, in PySCF, 4 runs (57 to 66 atoms): 1,082 to 2,588 s each on 32 vCPUs (AMD EPYC).", "def2-TZVPD single points in PySCF, in three functionals in SMD water (66 atoms): 2,139 s on 60 vCPUs (AMD EPYC).", "def2-TZVPD single points in PySCF, in three functionals in SMD water, 3 runs (57 to 63 atoms): 861 to 2,316 s each on 32 vCPUs (AMD EPYC, Intel Xeon).", "vibrations with outer waters by B3LYP-D4 in C-PCM water, in PySCF, 9 runs (57 to 63 atoms): 2,425 to 4,264 s each on 32 vCPUs (AMD EPYC, Intel Xeon).", "vibrations by B3LYP-D4 in C-PCM water, in PySCF, 3 runs (21 to 24 atoms): 715 to 1,056 s each on 16 vCPUs (AMD EPYC).", "relaxation by B3LYP-D4 in C-PCM water, in PySCF (2 atoms): 17 s on 4 vCPUs (AMD EPYC)."]}